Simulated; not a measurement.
{"reaction": "InBr3(NH2Me) → InBr3 + MeNH2", "what": "Loss of NH2Me from tribromo(methylamine)indium as a neutral molecule, in the gas", "ligands": {"NH2Me": "methylamine"}, "about": "Each species is calculated as one uncharged molecule in vacuum, in its lowest form found, whatever its form in a real solid, liquid or vapour. Molecules are chosen to fill series, and some have never been made.", "series": ["Loss of NH2Me from MBr3(NH2Me) as a neutral molecule, in the gas", "Loss of L from InBr3L as a neutral molecule, in the gas", "Loss of NH2Me from In(NH2Me)Z3 as a neutral molecule, in the gas"], "method": {"program": "The DFT code, in Gaussian basis sets, with all electrons and scalar relativity (X2C).", "structures": "Shapes, conformers and spins were searched with the learned potential OrbMol-v2. The lowest few of each spin were then relaxed in PBE0-D3(BJ), which also gave the harmonic vibrations. That used x2c-TZVPPall on C and H, and the energies' basis on other atoms.", "energies": "Single points on those structures, each with a search for lower electronic states, in x2c-TZVPPall (quadruple zeta from K on) with added diffuse functions, and with no counterpoise correction. Open shells are unrestricted, and so is a singlet where that lowers it. Each species has the spin that is lowest in ωB97M-V, which is the main method. ωB97M(2) is a double hybrid.", "CCSD(T)": "On restricted Hartree–Fock orbitals, in x2c-TZVPPall, plus MP2's change on going to x2c-QZVPPall with added diffuse functions. Hf to Hg instead have cc-pwCVTZ-PP and cc-pwCVQZ-PP, with core potentials. The valence is correlated, with any shells just under it, and the rest is frozen. It isn't extrapolated to a complete basis.", "thermal_terms": "An ideal gas at 1 bar, of rigid rotors with PBE0-D3(BJ)'s unscaled harmonic vibrations. The entropy of modes under about 100 cm⁻¹ is damped by Grimme's formula. Only one conformer counts, so entropies and free energies of floppy molecules are rough. All the methods share these terms, and the spin–orbit shift.", "charges_and_bond_orders": "Intrinsic charges and spin populations come from the DFT code's own form of intrinsic atomic orbitals, and bond orders are Wiberg–Mayer indices in similar orbitals.", "spin_orbit_coupling": "Its shift is that of self-consistent two-component PBE0, in a triple-zeta basis with spin–orbit core potentials on heavy atoms. A light degenerate radical has its first-order lowering instead, and a free F, Cl or Br atom has its hydride's shift plus that lowering (an atom's from the DFT code's built-in PBE atom)."}, "check_against_measurements": "On 25 measured binding enthalpies of neutral ligands (mostly CO on transition metals, and amines and ethers on group 13), ωB97M-V is off by a mean of 13 kJ/mol (12%), and misses the marks that were set beforehand. Its changes between like molecules are 52% off, and 23 of the 27 clear ones have the right sign. The other methods' mean errors are PBE0-D3(BJ) 14% (a miss), r²SCAN-D4 17% (a miss), ωB97M(2) 27% (a miss), CCSD(T) 9.9% on 18. CCSD(T)'s leaves out 2 cases with a free Cu atom or opposed spins, withheld by a rule made after this check showed that such values can be far off.", "check_of_the_search": "Of 139 random reactions that were searched again, with 2.5 times the effort and other random starts, 0 of 263 species and 2 of 32 saddles came out over 4 kJ/mol lower. The largest fall in a barrier was 41 kJ/mol (13%). The reaction enthalpies moved by a mean of 0.1 kJ/mol (0.04%). That leaves out 1 whose repeat hadn't ended.", "products_less_reactants": {"enthalpy_at_298_K_kJ_per_mol": {"ωB97M-V": 128.1, "PBE0-D3(BJ)": 125.5, "r²SCAN-D4": 127.0, "ωB97M(2)": 130.9, "CCSD(T)": 130.6}, "agreement": "The 5 values agree on its sign. They span 5 kJ/mol, or 4% of ωB97M-V's.", "its_parts_kJ_per_mol": {"ωB97M-V electronic energy": 137.7, "spin–orbit shift": -0.6, "PBE0-D3(BJ) zero-point energy": -9.3, "heating to 298 K": 0.2}, "PBE0-D3(BJ)_entropy_at_298_K_J_per_mol_K": 150, "ωB97M-V_Gibbs_energy_at_1_bar_kJ_per_mol": {"298 K": 83, "500 K": 51, "700 K": 19}, "D3(BJ)_dispersion's_part_of_PBE0's_value_kJ_per_mol": 14.7}, "the_broken_bond_in_PBE0-D3(BJ)": {"ligand": "NH2Me", "distances_Å": {"In–N": 2.282}, "bond_order": 0.39, "relaxed_force_constant_N_per_m": 103, "ligand's_intrinsic_charge_e": 0.26, "ligand's_Bader_charge_e": 0.15, "electronic_energy_to_part_the_unrelaxed_fragments_kJ_per_mol": 149, "their_relaxation_afterwards_kJ_per_mol": {"the rest": -13, "the ligand": -2}}, "ceilings_on_the_rate": {"method": "A rough ceiling, as no path was searched: the equilibrium constant, times the rate at which the two products would rejoin if every collision of hard spheres 5 Å across did so, and at most kT/h. A barrier to rejoining, a change of spin or the need to line up makes the real rate lower, perhaps by powers of ten. It's the forward rate alone, in the high-pressure limit, so a small molecule at a reactor's pressure can be far slower, and a surface far faster. The rates aren't checked against measurements, and an error of 10 kJ/mol changes one 8-fold at 300 °C. The methods share their entropies, whose error can be tenfold too, and isn't in the spread.", "200 °C": {"log10_of_the_rate_per_s": {"ωB97M-V": 3.8, "PBE0-D3(BJ)": 4.0, "r²SCAN-D4": 3.9, "ωB97M(2)": 3.5, "CCSD(T)": 3.5}, "spread_across_methods_in_powers_of_ten": 0.6, "in_ωB97M-V": {"set_by": "the products' parting", "ΔH_kJ_per_mol": 126, "log10_of_the_prefactor_of_exp(−ΔH/RT)_per_s": 17.7}}, "300 °C": {"log10_of_the_rate_per_s": {"ωB97M-V": 6.3, "PBE0-D3(BJ)": 6.5, "r²SCAN-D4": 6.4, "ωB97M(2)": 6.0, "CCSD(T)": 6.0}, "spread_across_methods_in_powers_of_ten": 0.5, "in_ωB97M-V": {"set_by": "the products' parting", "ΔH_kJ_per_mol": 125, "log10_of_the_prefactor_of_exp(−ΔH/RT)_per_s": 17.6}}, "400 °C": {"log10_of_the_rate_per_s": {"ωB97M-V": 8.0, "PBE0-D3(BJ)": 8.2, "r²SCAN-D4": 8.1, "ωB97M(2)": 7.8, "CCSD(T)": 7.8}, "spread_across_methods_in_powers_of_ten": 0.4, "in_ωB97M-V": {"set_by": "the products' parting", "ΔH_kJ_per_mol": 123, "log10_of_the_prefactor_of_exp(−ΔH/RT)_per_s": 17.6}}}, "species": [{"species": "InBr3(NH2Me)", "name": "tribromo(methylamine)indium", "formula": "CH5Br3InN", "spin": "singlet", "starts_relaxed": {"by the learned potential": 32, "by DFT, until clearly higher": 2}, "in_PBE0-D3(BJ)": {"bonds_to_the_centre": [{"ligand": "Br", "count": 3, "distances_Å": {"In–Br": 2.474}, "bond_order": 0.89, "relaxed_force_constant_N_per_m": 169, "ligand's_intrinsic_charge_e": -0.35}, {"ligand": "NH2Me", "count": 1, "distances_Å": {"In–N": 2.282}, "bond_order": 0.39, "relaxed_force_constant_N_per_m": 103, "ligand's_intrinsic_charge_e": 0.26}], "angles_degrees": {"Br–In–Br": [118], "Br–In–N": [98, 99]}, "centre's_charge_e": {"intrinsic": 0.78, "Bader": 1.49}, "dipole_moment_D": 5.89, "highest_filled_level_eV": -8.06, "orbital_gap_eV": 6.16, "zero_point_energy_kJ_per_mol": 183.7, "entropy_at_298_K_J_per_mol_K": 455, "strongest_harmonic_infrared_bands_[cm⁻¹,km/mol]": [[265, 87], [608, 32], [1032, 96], [1050, 43], [1638, 34]], "atoms_Å": "In 0.000 0.000 0.000; Br -1.831 -0.218 -1.649; Br -0.461 -0.661 2.339; Br 1.709 1.748 -0.383; C 2.447 -2.030 0.141; N 1.221 -1.816 -0.645; H 2.173 -2.156 1.187; H 3.077 -1.146 0.054; H 3.000 -2.906 -0.198; H 1.441 -1.690 -1.628; H 0.611 -2.625 -0.588"}}, {"species": "InBr3", "name": "indium tribromide", "formula": "Br3In", "spin": "singlet", "starts_relaxed": {"by the learned potential": 16, "by DFT, until clearly higher": 3}, "in_PBE0-D3(BJ)": {"bonds_to_the_centre": [{"ligand": "Br", "count": 3, "distances_Å": {"In–Br": 2.436}, "bond_order": 0.98, "relaxed_force_constant_N_per_m": 194, "ligand's_intrinsic_charge_e": -0.27}], "angles_degrees": {"Br–In–Br": [120]}, "centre's_charge_e": {"intrinsic": 0.81, "Bader": 1.43}, "dipole_moment_D": 0.01, "highest_filled_level_eV": -8.71, "orbital_gap_eV": 5.73, "zero_point_energy_kJ_per_mol": 5.9, "entropy_at_298_K_J_per_mol_K": 365, "strongest_harmonic_infrared_bands_[cm⁻¹,km/mol]": [[285, 93]], "atoms_Å": "In 0.000 0.000 0.000; Br 0.646 -1.495 -1.812; Br -0.033 2.409 -0.359; Br -0.618 -0.919 2.170"}}, {"species": "MeNH2", "name": "methylamine", "formula": "CH5N", "smiles": "CN", "spin": "singlet"}], "run_times": ["search over shapes, conformers and spins, with the learned potential OrbMol-v2, 3 runs (4 to 11 atoms): 12 to 47 s each on 4 vCPUs (AMD EPYC, Intel Xeon).", "PBE0-D3(BJ) relaxations and vibrations, in the DFT code (11 atoms): 464 s on 8 vCPUs (AMD EPYC).", "single points in four functionals, with PBE0's charges and bond orders, in the DFT code (11 atoms): 132 s on 8 vCPUs (AMD EPYC).", "PBE0-D3(BJ) relaxations and vibrations, in the DFT code, 2 runs (4 to 7 atoms): 18 to 284 s each on 4 vCPUs (AMD EPYC).", "single points in four functionals, with PBE0's charges and bond orders, in the DFT code, 2 runs (4 to 7 atoms): 11 to 57 s each on 4 vCPUs (AMD EPYC).", "PBE0 single points without and with spin–orbit coupling, in the DFT code, 3 runs (4 to 11 atoms): 3 to 25 s each on 4 vCPUs (AMD EPYC).", "CCSD(T) in a triple-zeta basis, and MP2 in a quadruple-zeta one, in the DFT code, 2 runs (4 to 11 atoms): 29 to 278 s each on 16 vCPUs (AMD EPYC).", "CCSD(T) in a triple-zeta basis, and MP2 in a quadruple-zeta one, in the DFT code (7 atoms): 5 s on 4 vCPUs (AMD EPYC).", "PBE0-D3(BJ) single points of the two unrelaxed fragments, in the DFT code (4 atoms): 19 s on 4 vCPUs (AMD EPYC)."]}